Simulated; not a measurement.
{"series": "Cu(CH3C(CH2)CH3)*, on the clean faces of conductors", "what_changes": "the face", "about": "These values are gathered from the members' own records, and the series may have further members that aren't given here. A pair of members is compared in the methods that have both. The methods disagree on it if two put it in opposite orders, each by more than any stated margin, and it's otherwise too close to tell if one is within that margin. Signs are counted likewise. A percentage is null where the mean size is within the margin. Agreement between methods doesn't show that they're right.", "quantities": [{"quantity": "the energy of Cu(solid) + 4 CH4(g) → Cu(CH3C(CH2)CH3)* + 4 H2(g), in eV", "methods_and_checks": ["Plane-wave PAW DFT. rev-vdW-DF2 made the structures and vibrations, from starts that learned potentials proposed, and r²SCAN+rVV10, optB88-vdW and RPBE are single points on those structures. optB88-vdW is close kin to rev-vdW-DF2, so their agreement shows little, and RPBE has no dispersion, so it binds large fragments too weakly. A star marks what is adsorbed. Each fragment is alone in its cell on a clean face, where a film that grows is crowded and rough. Energies are electronic, with no zero-point energy unless they say so. Against 9 binding energies of H, O and small molecules on Ru, Rh and Ir, derived from measurements, the mean absolute error was 0.33 eV (29% of the mean size) in rev-vdW-DF2, 0.49 (43%) in r²SCAN+rVV10, 0.33 (29%) in optB88-vdW and 0.29 (25%) in RPBE. In rev-vdW-DF2, all of them were too strong. RPBE's error is mostly that of NH₃ and two alkanes, which it binds too weakly or not at all. In rev-vdW-DF2, 7 differences between them of over 0.2 eV (0.61 on average) were 25% off, and 100% had the right sign. So rev-vdW-DF2 missed our pass mark (0.2 eV and 25%, with differences under 50% off and 85% right in sign). Trends between faces are barely tested. No measured case had a halogen, a precursor or a large ligand, or was on Mo or a compound. In all 26 whole reactions that were checked against tabulated enthalpies (of metal halides, carbonyls and RuO₄), all four methods put the way from the gaseous precursor to the film too far uphill, by a mean 1.6 to 1.9 eV a molecule (47% to 57% of the mean size). Their spread doesn't show this error, and how it's shared among the steps is unknown."], "members": [{"member": "η₂-CuAl(001)", "rev-vdW-DF2": 2.8, "r²SCAN+rVV10": 3.25, "optB88-vdW": 2.71, "RPBE": 3.79}, {"member": "θ-CuAl₂(001)", "rev-vdW-DF2": 2.68, "r²SCAN+rVV10": 3.04, "optB88-vdW": 2.65, "RPBE": 3.6}, {"member": "θ-CuAl₂(101)", "rev-vdW-DF2": 2.65, "r²SCAN+rVV10": 2.91, "optB88-vdW": 2.62, "RPBE": 3.61}], "agreement": {"margin": 0.05, "all methods but RPBE": {"on_each_member's_sign": {"agree": 3, "disagree": 0}, "on_each_pair's_order": {"agree": 2, "disagree": 0, "too_close_to_tell": 1}}, "all methods": {"on_each_member's_sign": {"agree": 3, "disagree": 0}, "on_each_pair's_order": {"agree": 2, "disagree": 0, "too_close_to_tell": 1}}, "r²SCAN+rVV10 against rev-vdW-DF2": {"on_each_member's_sign": {"agree": 3, "disagree": 0}, "on_each_pair's_order": {"agree": 2, "disagree": 0, "too_close_to_tell": 1}, "mean_difference": 0.357, "mean_absolute_difference_as_percent_of_the_mean_size": 13.2, "mean_absolute_difference_in_changes_between_members_as_percent_of_their_mean_size": 126.7}, "optB88-vdW against rev-vdW-DF2": {"on_each_member's_sign": {"agree": 3, "disagree": 0}, "on_each_pair's_order": {"agree": 2, "disagree": 0, "too_close_to_tell": 1}, "mean_difference": -0.05, "mean_absolute_difference_as_percent_of_the_mean_size": 1.8, "mean_absolute_difference_in_changes_between_members_as_percent_of_their_mean_size": 40.0}, "RPBE against rev-vdW-DF2": {"on_each_member's_sign": {"agree": 3, "disagree": 0}, "on_each_pair's_order": {"agree": 2, "disagree": 0, "too_close_to_tell": 1}, "mean_difference": 0.957, "mean_absolute_difference_as_percent_of_the_mean_size": 35.3, "mean_absolute_difference_in_changes_between_members_as_percent_of_their_mean_size": 46.7}}}]}